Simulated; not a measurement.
{"formula": "Mo2Co3Si", "space_group": "P6_3/mmc", "property": "optical response and colour of a metal", "method": {"name": "r²SCAN", "program": "dft", "known_error": "In our tests on 21 metals, its reflectance near 633 nm missed the measured one by 4 percentage points in the median, but by 19 to 28 in copper, TiN and AuAl₂, and in an earlier test by 38 in VN."}, "notes": ["The spectrum is that of independent particles, without local fields or spin–orbit coupling. The free electrons' damping isn't calculated, but taken as 0.1 eV. The transitions between bands are smeared by 0.1 eV, and their lifetimes, which would smooth peaks and dips, are left out.", "A reflectance is a flat surface's at normal incidence, and the colour is that of its mirror reflection in daylight. They and ε are means over polarisations. The film is free-standing and has that mean ε, and the sunlight is AM1.5G. The sphere is far smaller than the wavelength, and a value for a range is a mean over photon energy.", "These are the figures of the magnetic order that is given, and can change much with that order. The plasma energy and colour can be far off if the moments are false. Its magnetic order, with its orbitals, has less symmetry than the structure, and so adds to any difference between polarisations. Domains, or warmth, would average that part out.", "The lowest plasmon is taken as the first energy at which ε₁ rises through zero with an ε₂ under 2, or under 5 if that zero is sharp. The strongest peak of energy loss can lie far higher. Over 8 eV ε₁ often grazes zero, so the plasmon can be many eV wide, and another zero could have counted. Its energy hasn't been tested against measurement.", "The remaining notes are on the crystal's structure and ground state.", "r²SCAN puts the magnetic metals Cr, Fe and Co too low in energy beside many of their compounds, so one that has been made can seem unstable, most of all where that element is among its competing phases."], "caution": "The crystal's structure or ground state is in some doubt; see the notes after the results.", "values": {"unscreened_plasma_energy_of_free_electrons_eV": 2.82, "polarisation_of_plasmon_and_onset": "along c", "lowest_plasmon_eV": 23.73, "interband_onset_eV": null, "reflectance_percent": {"450 nm": 60, "550 nm": 62, "633 nm": 61, "650 nm": 60}, "permittivity_at_633_nm": {"ε1": 5.0, "ε2": 35}, "interband_ε2": {"0.5 eV": 93, "0.75 eV": 56, "1 eV": 51, "1.25 eV": 46, "1.5 eV": 40, "2 eV": 35, "3 eV": 26, "5 eV": 9.9}, "colour_CIELAB": {"L*": 82, "a*": -1, "b*": 1, "C*": 1}, "sunlight_absorbed_by_an_opaque_piece_percent": 37, "daylight_through_a_10_nm_film_percent": 12, "width_of_hyperbolic_range_eV": null, "absorption_of_a_small_sphere_in_water_um2_per_um3": {"400 to 700 nm": 8.8, "700 to 1350 nm": 3.2}, "mean_interband_ε2_from_800_to_2500_nm": 53}, "structure": {"cell": {"a": 4.729, "c": 7.378}, "sites": [["Mo", "4f", "1/3", "2/3", 0.0656], ["Co", "6h", 0.829, 0.658, 0.25], ["Si", "2a", 0, 0, 0]], "relaxed_in": "r²SCAN", "starting_structure": "a calculated one from the Materials Project"}, "ground_state": {"method": "r²SCAN", "program": "dft", "energy_above_hull_meV_per_atom": 34, "magnetic_order": "ferrimagnetic", "kind_of_order_is_decided_in_this_method": false}, "notes_on_the_results": {"notes": ["The free electrons' plasma energy is 2.82 eV (2.6 across c and 3.1 along c). The plasmon is given for light polarised along c, where the crystal conducts best. That polarisation's ε₁ first rises through zero at 0.68 eV, but with an ε₂ of 61 that is too damped to count as a plasmon. The lowest zero that is sharp, or has little loss, is the plasmon at 23.73 eV.", "For light polarised along c, the ε₂ of the transitions between bands is already over 1 at 0.3 eV, the lowest energy that is looked at, so no onset is given. A clear window, in which it stays under 1 just above the plasmon, is looked for only where the plasmon lies under 5 eV.", "The absorption of a small sphere of it in water has no strong, clear peak between 0.5 and 5 eV, but rises to 52 μm² per μm³ by 5 eV. The sphere's plasmon needs ε₁ near −3.5 and a small ε₂.", "From 0.68 eV to 1.01 eV, ε₁ is negative for one polarisation and positive for another, and that is the widest of several such stretches. But to count as hyperbolic it has to be larger in size than ε₂ in both, and no such range is 0.05 eV wide. Within that stretch it comes nearest at 0.74 eV, where ε is −0.63 + 60i across c and 6.2 + 57i along c.", "The order of its spins splits polarisations that the structure makes alike, so its contrast between polarisations and any hyperbolic range may owe something to that order, and aren't given as values.", "The remaining notes are on the crystal's structure and ground state.", "The magnetic order is undecided, since the lowest states are too close to rank with confidence. DFT often gives a metal weak moments that the real one lacks, so this one's may not be real.", "In its magnetic order, a distortion strains the crystal by up to 0.5%, which is averaged out in the structure that is given."]}, "run_times": {"this_property": ["r²SCAN single point with independent-particle optics (12 atoms, 847 k-points, 182 bands, k·p interpolation between the k-points, spin-polarised): 3.7 min on 16 vCPUs (AMD EPYC)."]}}